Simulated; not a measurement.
{"formula": "BaGeS3", "space_group": "C2/m", "property": "spin–orbit splittings at the band edges", "method": {"name": "r²SCAN with spin–orbit coupling", "program": "dft", "known_error": "In our tests on 11 semiconductors with no atom heavier than tellurium, r²SCAN's split-off energies were typically 5% under the measured ones (in Carrier and Wei, arXiv:cond-mat/0403409), while its gaps are usually too narrow, and its spin splittings have had only one test against measurement (Sakano et al., arXiv:1205.3005)."}, "notes": ["The bands, and so the gap, were made self-consistent with spin–orbit coupling, with no atom moved.", "The crystal has an inversion, which with time reversal keeps every level twofold, so no band's spins are split.", "Coordinates of k are in the reciprocal axes of the conventional cell.", "The remaining notes are on the crystal's structure and ground state.", "The gap in r²SCAN+rVV10 is typically 20 to 30% too narrow, by our tests."], "caution": "The crystal's structure or ground state is in some doubt; see the notes after the results.", "values": {"r²SCAN_gap_without_the_coupling_eV": 2.48, "r²SCAN_gap_with_the_coupling_eV": 2.48, "valence_top_at": "near k = (0.4, 0.02, 0.21)", "conduction_bottom_at": "Γ", "valence_spin_splitting_meV": 0, "valence_spin_splitting_coefficient_α_eV_Å": 0, "conduction_spin_splitting_meV": 0, "conduction_spin_splitting_coefficient_α_eV_Å": 0}, "structure": {"cell": {"a": 11.214, "b": 9.239, "c": 4.985, "beta": 91.5}, "sites": [["Ba", "4i", 0.1913, 0, 0.7438], ["Ge", "4g", 0, 0.332, 0], ["S", "4i", 0.3947, 0, 0.2275], ["S", "8j", 0.1254, 0.2073, 0.2398]], "relaxed_in": "r²SCAN+rVV10", "starting_structure": "a calculated one from the Alexandria database"}, "ground_state": {"method": "r²SCAN+rVV10", "program": "dft", "energy_above_hull_meV_per_atom": 30, "magnetic_order": "none"}, "notes_on_the_results": {"notes": ["Without the coupling, neither edge is a threefold level that lies clear of the other bands, so no split-off energy is given.", "The remaining notes are on the crystal's structure and ground state.", "The crystal lies 30 meV per atom above another structure of this formula, one from the Materials Project in space group P2_1/c."]}, "run_times": {"this_property": ["r²SCAN single point, 2 runs (10 atoms): 6 s (40 k-points) and 15 s (160 k-points) on 4 vCPUs (Intel Xeon).", "r²SCAN single point with band energies (10 atoms, 40 k-points, bands at 87 k-points): 7 s on 16 vCPUs (Intel Xeon).", "r²SCAN single point with band energies, 2 runs (10 atoms, 40 k-points): 10 s (bands at 39 k-points) and 13 s (bands at 34 k-points) on 4 vCPUs (Intel Xeon).", "r²SCAN+SOC single point with band energies (10 atoms, 40 k-points, with a search for the band edges over many further k-points): 24 s on 16 vCPUs (Intel Xeon).", "Together these used 11 vCPU-minutes."]}}